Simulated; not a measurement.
{"formula": "Gd5Ru2O12", "space_group": "C2/m", "property": "magnetic ground state among collinear orders", "method": {"name": "r²SCAN", "program": "dft", "known_error": "On compounds whose moments are Gd's in our tests, it told rightly whether a magnet has a net moment or is an antiferromagnet in 74 of 88, and gave a net moment to 14 of the 68 antiferromagnets."}, "notes": ["The moments are spins alone, and a site's is that within a sphere whose radius is about 0.4 of its atom's shortest bond. That holds only a third to three quarters of a 4d or 5d ion's spin.", "A label such as Gd1 counts that element's sites, in the structure's order."], "caution": "Some of these results are doubtful; see the notes after them.", "structure": {"cell": {"a": 12.471, "b": 5.847, "c": 7.428, "beta": 107.47}, "sites": [["Gd", "2a", 0, 0, 0], ["Gd", "4i", 0.304, 0, 0.1412], ["Gd", "4i", 0.3097, 0, 0.6697], ["Ru", "4h", 0, 0.2356, 0.5], ["O", "4i", 0.0003, 0, 0.6901], ["O", "4i", 0.4996, 0, 0.3228], ["O", "8j", 0.1538, 0.2507, 0.0756], ["O", "8j", 0.162, 0.2564, 0.5811]], "relaxed_in": "r²SCAN", "starting_structure": "a calculated one from the Open Quantum Materials Database"}, "values": {"magnetic_order": "antiferromagnetic", "kind_of_order_is_decided_in_this_method": true, "net_moment_μB_per_formula_unit": 0.0, "site_moments_μB": {"Gd1": [6.86, -6.86], "Gd2": [6.86, -6.86], "Gd3": [6.85, -6.85], "Ru": [1.34, -1.34], "O1": [0.17, -0.17], "O4": [0.16, -0.16]}, "list_of_orders": [{"order": "the ground state's order (spins opposed in none of the Ru–Ru pairs at 2.75 Å, all at 3.09 Å, half at 6.24 Å, all of the Gd2–Gd3 pairs at 3.52 Å and all of the Gd1–Gd2 pairs at 3.62 Å)", "energy_meV_per_magnetic_atom": -10.9}, {"order": "spins opposed in none of the Ru–Ru pairs at 2.75 Å, all at 3.09 Å, half at 6.24 Å, all of the Gd2–Gd3 pairs at 3.52 Å and none of the Gd1–Gd2 pairs at 3.62 Å", "energy_meV_per_magnetic_atom": -9.8}, {"order": "spins opposed in none of the Ru–Ru pairs at 2.75 Å, all at 3.09 Å, half at 6.24 Å, none of the Gd2–Gd3 pairs at 3.52 Å and none of the Gd1–Gd2 pairs at 3.62 Å", "energy_meV_per_magnetic_atom": -9.7}, {"order": "Gd opposed to Ru", "energy_meV_per_magnetic_atom": -6.8}, {"order": "parallel spins", "energy_meV_per_magnetic_atom": 0}, {"order": "spins opposed in all of the Ru–Ru pairs at 2.75 Å, all at 3.09 Å, all at 6.24 Å, all of the Gd2–Gd3 pairs at 3.52 Å and all of the Gd1–Gd2 pairs at 3.62 Å", "energy_meV_per_magnetic_atom": 40}]}, "ground_state": {"method": "r²SCAN", "program": "dft", "energy_above_hull_meV_per_atom": 0}, "notes_on_the_results": {"notes": ["By their coarse meshes of k-points, the list's energies can be several meV off.", "Ru spins are parallel out to 2.75 Å, and opposed in all of the Ru–Ru pairs at 3.09 Å. Gd spins are opposed in all of the Gd2–Gd3 pairs at 3.52 Å and in half of the Gd2–Gd2 pairs at 3.61 Å.", "This is the lowest state found from 49 collinear starts. The list's distances and energies, per Gd or Ru atom, are from rougher runs with fewer k-points, on the structure relaxed from parallel spins. With the two compared states relaxed and with the full k-points, this state lies 11.4 meV per Gd or Ru atom below parallel spins. The list leaves out further states, from −9.7 up. In the list, the state at +40 is a metal.", "Without a U, the gap in r²SCAN of a compound with moments on an open d shell can be several times too narrow.", "The ground state leaves out spin–orbit coupling, which is strong on Ru, and can change or remove the moments, and with them the order and any gap."]}}